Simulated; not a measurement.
{"series": "Ions by the loss of SMe2 from MF4(SMe2), in the gas", "what_changes": "the central atom, M", "about": "These values are gathered from the members' own records, and the series may have further members that aren't given here. A pair of members is compared in the methods that have both. The methods disagree on it if two put it in opposite orders, each by more than any stated margin, and it's otherwise too close to tell if one is within that margin. Signs are counted likewise. A percentage is null where the mean size is within the margin. Agreement between methods doesn't show that they're right.", "quantities": [{"quantity": "the threshold at 0 K of dissociative ionisation, in eV", "methods_and_checks": ["A threshold is the least energy that an electron has to bring for the parts at rest, with no barrier or resonance calculated, and a negative one means that the step gives out energy. Single points in PySCF, in a triple-zeta basis with diffuse functions (quadruple zeta for CCSD(T)), on ωB97X-D3(BJ) structures, with a shared spin–orbit shift and, unless the value is vertical, zero-point energy. A member may never have been made. Each ion has the lowest form that any start reached. Other isomers weren't searched for, and may lie lower. The check that follows covers only the members that are marked as within it. On 16 measured thresholds of dissociative ionisation (of halomethanes, three hydrides and three carbonyls), ωB97M-V is off by a mean of 0.25 eV (2.1%), which passes the limit of 3% that was set beforehand, as do its trends."], "members": [{"member": "e⁻ + TiF4(SMe2) → TiF4⁺ + Me2S + 2 e⁻", "ωB97M-V": 14.9, "PBE0-D3(BJ)": 14.85, "r²SCAN-D4": 14.89, "B2GP-PLYP-D3(BJ)": 15.0}, {"member": "e⁻ + ZrF4(SMe2) → ZrF4⁺ + Me2S + 2 e⁻", "ωB97M-V": 14.52, "PBE0-D3(BJ)": 14.36, "r²SCAN-D4": 14.19, "B2GP-PLYP-D3(BJ)": 14.84}, {"member": "e⁻ + HfF4(SMe2) → HfF4⁺ + Me2S + 2 e⁻", "ωB97M-V": 14.8, "PBE0-D3(BJ)": 14.62, "r²SCAN-D4": 14.5, "B2GP-PLYP-D3(BJ)": 15.11}, {"member": "e⁻ + GeF4(SMe2) → GeF4⁺ + Me2S + 2 e⁻", "ωB97M-V": 15.16, "PBE0-D3(BJ)": 15.04, "r²SCAN-D4": 14.88, "B2GP-PLYP-D3(BJ)": 15.4}, {"member": "e⁻ + SnF4(SMe2) → SnF4⁺ + Me2S + 2 e⁻", "ωB97M-V": 15.01, "PBE0-D3(BJ)": 14.86, "r²SCAN-D4": 14.72, "B2GP-PLYP-D3(BJ)": 15.27}], "agreement": {"margin": 0.05, "all methods": {"on_each_member's_sign": {"agree": 5, "disagree": 0}, "on_each_pair's_order": {"agree": 7, "disagree": 2, "too_close_to_tell": 1}}, "PBE0-D3(BJ) against ωB97M-V": {"on_each_member's_sign": {"agree": 5, "disagree": 0}, "on_each_pair's_order": {"agree": 9, "disagree": 0, "too_close_to_tell": 1}, "mean_difference": -0.132, "mean_absolute_difference_as_percent_of_the_mean_size": 0.9, "mean_absolute_difference_in_changes_between_members_as_percent_of_their_mean_size": 20.1}, "r²SCAN-D4 against ωB97M-V": {"on_each_member's_sign": {"agree": 5, "disagree": 0}, "on_each_pair's_order": {"agree": 8, "disagree": 1, "too_close_to_tell": 1}, "mean_difference": -0.242, "mean_absolute_difference_as_percent_of_the_mean_size": 1.6, "mean_absolute_difference_in_changes_between_members_as_percent_of_their_mean_size": 44.3}, "B2GP-PLYP-D3(BJ) against ωB97M-V": {"on_each_member's_sign": {"agree": 5, "disagree": 0}, "on_each_pair's_order": {"agree": 9, "disagree": 1}, "mean_difference": 0.246, "mean_absolute_difference_as_percent_of_the_mean_size": 1.7, "mean_absolute_difference_in_changes_between_members_as_percent_of_their_mean_size": 34.2}}}, {"quantity": "the threshold at 0 K of dissociative attachment, with the electron on what remains, in eV", "methods_and_checks": ["A threshold is the least energy that an electron has to bring for the parts at rest, with no barrier or resonance calculated, and a negative one means that the step gives out energy. Single points in PySCF, in a triple-zeta basis with diffuse functions (quadruple zeta for CCSD(T)), on ωB97X-D3(BJ) structures, with a shared spin–orbit shift and, unless the value is vertical, zero-point energy. A member may never have been made. Each ion has the lowest form that any start reached. Other isomers weren't searched for, and may lie lower. Thresholds of attachment aren't checked against measurements."], "members": [{"member": "e⁻ + TiF4(SMe2) → TiF4⁻ + Me2S", "ωB97M-V": -1.24, "PBE0-D3(BJ)": -1.03, "r²SCAN-D4": -0.57, "B2GP-PLYP-D3(BJ)": -1.04}, {"member": "e⁻ + ZrF4(SMe2) → ZrF4⁻ + Me2S", "ωB97M-V": 0.16, "PBE0-D3(BJ)": 0.16, "r²SCAN-D4": 0.16, "B2GP-PLYP-D3(BJ)": 0.25}, {"member": "e⁻ + HfF4(SMe2) → HfF4⁻ + Me2S", "ωB97M-V": 0.39, "PBE0-D3(BJ)": 0.34, "r²SCAN-D4": 0.35, "B2GP-PLYP-D3(BJ)": 0.45}, {"member": "e⁻ + GeF4(SMe2) → GeF4⁻ + Me2S", "ωB97M-V": -1.03, "PBE0-D3(BJ)": -0.98, "r²SCAN-D4": -0.97, "B2GP-PLYP-D3(BJ)": -0.91}, {"member": "e⁻ + SnF4(SMe2) → SnF4⁻ + Me2S", "ωB97M-V": -1.49, "PBE0-D3(BJ)": -1.46, "r²SCAN-D4": -1.45, "B2GP-PLYP-D3(BJ)": -1.43}], "agreement": {"margin": 0.05, "all methods": {"on_each_member's_sign": {"agree": 5, "disagree": 0}, "on_each_pair's_order": {"agree": 9, "disagree": 1}}, "PBE0-D3(BJ) against ωB97M-V": {"on_each_member's_sign": {"agree": 5, "disagree": 0}, "on_each_pair's_order": {"agree": 9, "disagree": 0, "too_close_to_tell": 1}, "mean_difference": 0.048, "mean_absolute_difference_as_percent_of_the_mean_size": 7.9, "mean_absolute_difference_in_changes_between_members_as_percent_of_their_mean_size": 11.0}, "r²SCAN-D4 against ωB97M-V": {"on_each_member's_sign": {"agree": 5, "disagree": 0}, "on_each_pair's_order": {"agree": 9, "disagree": 1}, "mean_difference": 0.146, "mean_absolute_difference_as_percent_of_the_mean_size": 18.8, "mean_absolute_difference_in_changes_between_members_as_percent_of_their_mean_size": 28.7}, "B2GP-PLYP-D3(BJ) against ωB97M-V": {"on_each_member's_sign": {"agree": 5, "disagree": 0}, "on_each_pair's_order": {"agree": 10, "disagree": 0}, "mean_difference": 0.106, "mean_absolute_difference_as_percent_of_the_mean_size": 12.3, "mean_absolute_difference_in_changes_between_members_as_percent_of_their_mean_size": 6.6}}}]}